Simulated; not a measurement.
{"formula": "YScSe3", "space_group": "C2/m", "property": "point defect", "of": {"defect": "F on Se's site", "site": ["Se", "4i", 0.25, 0, 0.743]}, "method": {"name": "r²SCAN+rVV10 supercell at one k-point, searched from several starting structures in PBEsol, corrected for its size, and set against HSE06's band edges", "program": "VASP 6.6.1, with our DFT code for the band edges and the permittivity, and pydefect 0.10.1 for the correction"}, "notes": ["Charges from +1 to −1 were calculated, in a supercell of 50 atoms whose images lie 11.0 Å apart. There, at one mean-value k-point, away from Γ, VASP relaxed eleven defect structures with PBEsol, and then, with r²SCAN+rVV10, the best at each charge that the defect held. A relaxation stops, often at its first step in the second functional, once it is predicted to gain under 4 meV more in the first or 8 meV in the second, and that gain is counted. One that runs out of steps may have up to 50 meV left. The size correction (after Kumagai and Oba) uses a static permittivity of 18 to 26 by axis. Of two sites it is on the one that is lowest at a charge of +1, by 0.15 eV in PBEsol. Its other charges were started only there, and on another site its levels may differ.", "Only the nearest neighbours are listed, so longer bonds may be left out."], "caution": "Some of these results are doubtful; see the notes after them.", "values": {"host_band_gap_eV": 1.44, "stable_charges": [1, 0], "transition_levels": [{"charges": "+1/0", "above_valence_band_eV": 1.43, "below_conduction_band_eV": 0.01, "kind": "shallow donor"}], "formation_energy_with_fermi_level_at_valence_band_top_eV": {"+1": -0.29, "0": 1.14}, "formation_energy_with_fermi_level_in_mid_gap_eV": 0.43, "growth_for_these_energies": {"favours_the_defect": "most", "chemical_potentials_from_elements_at_0_K_eV": {"F": -5.19, "Se": -1.92}, "in_equilibrium_with": ["the phases into which the crystal would decompose, in its place", "solid Sc₂Se₃ from the Materials Project", "solid Y₂Se₃ from the Materials Project", "solid Sc₃Se₄ (structure by analogy)", "solid YSeF (structure by analogy)"]}}, "structure": {"cell": {"a": 6.822, "b": 12.063, "c": 6.68, "beta": 109.79}, "sites": [["Y", "4g", 0, 0.3318, 0], ["Sc", "2a", 0, 0, 0], ["Sc", "2d", 0, 0.5, 0.5], ["Se", "4i", 0.25, 0, 0.743], ["Se", "8j", 0.244, 0.156, 0.2535]], "relaxed_in": "r²SCAN+rVV10", "starting_structure": "a calculated one from the Alexandria database"}, "ground_state": {"method": "r²SCAN+rVV10", "program": "our DFT code", "energy_above_hull_meV_per_atom": 25, "magnetic_order": "none"}, "notes_on_the_results": {"notes": ["Aligned by the mean electrostatic potential, HSE06's valence-band top lies 0.22 eV below r²SCAN+rVV10's, and its conduction-band bottom 0.23 eV above r²SCAN+rVV10's, whose gap is 0.99 eV with the supercell's settings. Unless it is said below, a deep level stays put while those edges move, so its depth changes by that edge's shift.", "The level (+1/0) is shallow: no deeper state of its electron was found by a search that began in PBEsol, and a hydrogen-like model with a calculated band mass of 0.42 free-electron masses binds it by roughly 0.013 eV.", "At a charge of +1, it has 1 Sc at 2.16 Å and 2 Y at 2.42 Å, where Se had 2 Sc at 2.72 to 2.80 Å and 2 Y at 2.83 Å (of which 1 Sc is now 3.79 Å away), and lies 0.8 Å off the site.", "These energies put the crystal 25 meV per atom above its competing phases of other formulas, which is within the functional's error, so it is taken as level with them, which narrows the chemical potentials' range or fixes them.", "At a charge of −1 the extra electrons spread widely from each of the search's usual starting structures that settled in PBEsol, whose conduction band lies too low. So four distorted starting structures were relaxed again at a k-point where that band lies 0.38 eV higher. None gave a settled structure with those electrons localised in the gap. A DX centre isn't ruled out.", "F₂ is taken as no richer than at 1000 K and 1 bar, and all else is at 0 K. With the Fermi level less than 0.29 eV above the valence-band top its energy is below zero, so it would form until it had pushed the Fermi level back.", "The remaining notes are on the crystal's structure and ground state.", "At its size, the gap in r²SCAN+rVV10 is typically 20 to 40% too narrow, by our tests, and can be under half the real one."], "on_the_method": {"known_error": "Twenty donors' levels were 0.15 eV from measured ones on average, but the seven deeper than 0.1 eV were 0.4 off and the worst 1.4; formation energies were 0.5 eV off for Schottky and Frenkel pairs, nearly all in halides, and a like calculation of neutral oxygen vacancies was 0.8 eV off."}}, "run_times": {"this_property": ["Our DFT code, r²SCAN single point, 2 runs (10 atoms): 8 s (36 k-points) and 21 s (180 k-points) on 4 vCPUs (AMD EPYC).", "Our DFT code, r²SCAN single point with band energies, 3 runs (10 atoms): from 12 s (80 k-points, bands at 4 k-points) to 25 s (36 k-points, bands at 68 k-points) on 4 vCPUs (AMD EPYC), summing to 50 s.", "Our DFT code, HSE06 single point (10 atoms, 4×4×4 k-mesh): 78 s on 16 vCPUs (AMD EPYC).", "Our DFT code, r²SCAN DFPT Γ-point phonons, permittivity and Born charges with their ground state (10 atoms, 4×4×4 k-mesh, further k-points of its own for the field's response): 65 s on 16 vCPUs (AMD EPYC).", "pydefect, finite-size charge corrections, 10 runs: 2 to 4 s each on 4 vCPUs, summing to 24 s.", "Its runs, timed or not, include those on the perfect crystal, and any on an element, but not those behind its hull of competing phases."]}}